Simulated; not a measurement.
{"formula": "Ba3Br2F4", "space_group": "I4/mmm", "property": "band gap", "method": {"name": "HSE06, without phonons or spin–orbit coupling, but for the values that name the coupling", "program": "dft"}, "notes": ["The change that spin–orbit coupling makes to the gap is from HSE06 made self-consistent with it.", "Coordinates of k are in the reciprocal axes of the conventional cell."], "values": {"band_gap_eV": 6.24, "gap_type": "direct", "valence_top_at": "zone-boundary point k = (0, 0, 1)", "conduction_bottom_at": "zone-boundary point k = (0, 0, 1)", "least_direct_gap_eV": 6.24, "band_gap_with_spin_orbit_eV": 6.04, "least_direct_gap_with_spin_orbit_eV": 6.04}, "structure": {"cell": {"a": 4.458, "c": 21.348}, "sites": [["Ba", "2a", 0, 0, 0], ["Ba", "4e", 0, 0, 0.3599], ["Br", "4e", 0, 0, 0.1973], ["F", "8g", 0, 0.5, 0.0705]], "relaxed_in": "r²SCAN", "starting_structure": "a calculated one, made by putting other elements into a structure from the Materials Project or the Crystallography Open Database and relaxing it with the learned potential PET-OMat"}, "ground_state": {"method": "r²SCAN", "program": "dft", "energy_above_hull_meV_per_atom": 5, "band_gap_eV": 5.55, "magnetic_order": "none"}, "notes_on_the_results": {"notes": ["The valence bands are as high at Γ, to within 0.01 eV."], "on_the_method": {"known_error": "In our tests on 19 halides to which it gave over 6 eV, HSE06 was 2 eV narrower than the measured gap on average."}}, "run_times": {"this_property": ["HSE06 single point with band energies (9 atoms, 25 k-points, bands at 5 k-points): 10 s on 16 vCPUs (AMD EPYC).", "r²SCAN+SOC single point with band energies (9 atoms, 25 k-points, with a search for the band edges over many further k-points): 8 s on 16 vCPUs (AMD EPYC).", "HSE06+SOC single point with band energies (9 atoms, 25 k-points, bands at 1 k-point): 24 s on 16 vCPUs (AMD EPYC).", "Together these used 11 vCPU-minutes."]}}